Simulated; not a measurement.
{"formula": "CoRh5Al6", "space_group": "Immm", "property": "orbital make-up of the electronic states", "method": {"name": "r²SCAN, with Löwdin's projections of the states", "program": "our DFT code", "known_error": "In our tests on 61 crystals, our DFT code and VASP agreed within 0.05 eV on a centre and 1 point on a share nine times in ten, but another choice of orbitals often changes a share by 10 to 60% of itself, and typically moves a centre by 0.1 eV, or by 0.3 for an early metal's d and 0.7 for a metal's p."}, "notes": ["Our DFT code projects the states on free atoms' orbitals, made orthogonal by Löwdin's method, and our own script averages over energy, so counts and shares are approximate.", "A shell's centre is the mean energy of the middle 80% of its filled states, over all its element's atoms, and its marks are the means around their 10% and 90% points. Its count includes its share of the bonds, so a formally empty shell has one too.", "Energies are from the Fermi level, and states are counted down to −12 eV, or −17 for Al 3p. A shell may have gaps between its marks, so its centre is a mean and needn't be a level. Weight in a distant band can pull a mark far out, and the centre too.", "Densities of states are of both spins, and are converged to about 5%, except beside narrow peaks and in dips. Those at the Fermi level are averaged over about 0.1 eV, so beside a steep edge they take in its tail.", "The rest of the states lies in shells that aren't named, such as most elements' outer s, or in no orbital, as between the atoms. Most metals' empty p shells aren't projected on, so their neighbours' counts and shares take in part of that weight.", "The remaining notes are on the crystal's structure and ground state.", "r²SCAN puts the magnetic metals Cr, Fe and Co too low in energy beside many of their compounds, so one that has been made can seem unstable, most of all where that element is among its competing phases.", "r²SCAN can give a metal moments that are too large, or that the real one lacks, and can choose the wrong order."], "structure": {"cell": {"a": 4.185, "b": 5.922, "c": 12.565}, "sites": [["Co", "2a", 0, 0, 0], ["Rh", "2d", 0.5, 0, 0.5], ["Rh", "4i", 0, 0, 0.334], ["Rh", "4j", 0.5, 0, 0.1674], ["Al", "4h", 0, 0.257, 0.5], ["Al", "8l", 0, 0.2465, 0.1641]], "relaxed_in": "r²SCAN", "starting_structure": "a calculated one from the Alexandria database"}, "values": {"filled_shells": {"Co 3d": {"electrons_per_atom": 8.0, "centre_eV": -2.21, "lower_mark_eV": -4.2, "upper_mark_eV": -1.2}, "Rh 4d": {"electrons_per_atom": 8.5, "centre_eV": -3.52, "lower_mark_eV": -5.9, "upper_mark_eV": -1.8}, "Al 3p": {"electrons_per_atom": 2.1, "centre_eV": -4.69, "lower_mark_eV": -8.2, "upper_mark_eV": -1.6}}, "states_at_the_fermi_level_per_eV_per_atom": 0.27, "mean_states_per_eV_per_atom_in_ranges_from_the_fermi_level": {"−1.5 to 0 eV": 0.32, "−0.3 to 0 eV": 0.21, "0 to 0.3 eV": 0.3, "0 to 1.5 eV": 0.4}, "shares_at_the_fermi_level_percent": {"Rh 4d": 51, "Al 3p": 27, "Co 3d": 12, "the rest": 10}, "states_at_the_fermi_level_per_eV_per_atom_of_its_element": {"Co 3d": 0.4, "Rh 4d": 0.33, "Al 3p": 0.14}}, "ground_state": {"method": "r²SCAN", "program": "our DFT code", "energy_above_hull_meV_per_atom": 8, "magnetic_order": "antiferromagnetic"}, "notes_on_the_results": {"notes": ["Within 1.5 eV of the Fermi level the density of states, per eV and atom and averaged over about 0.1 eV, is highest (0.94) at the lower end of that range. Within 1.5 eV of the Fermi level it is lowest (0.13) at −0.45 eV."]}, "run_times": {"this_property": ["Our DFT code, r²SCAN single point with density of states (24 atoms, 245 k-points, 1,296-point k-mesh for the density of states, spin-polarised): 3.5 min on 16 vCPUs (AMD EPYC)."]}}